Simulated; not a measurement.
{"formula": "Sr2LaRh", "space_group": "R3m", "property": "Bader charges", "method": {"name": "r²SCAN, with Bader's analysis of the density", "program": "our DFT code", "known_error": "In our tests on over 100 crystals, our DFT code's and VASP's mean charges of an element differed by 0.01 e in the median, and by about 0.3 e at most, in perchlorates, where our DFT code's match a calculation with all the electrons."}, "notes": ["Sites are numbered by element in the order of the structure's list, and are given only where an element's atoms differ by 0.05 e or more.", "A Bader charge is not an oxidation state: in a salt it's usually smaller, and in an alloy it also counts how the atoms share the space.", "Our own script averages the atoms' charges, and gives any maximum of the density on a bond between two like atoms of a non-metal or metalloid to those atoms.", "Electrons between the atoms, as in an electride, count as an atom's unless the density has a maximum there."], "values": {"mean_charges_e": {"Sr": 0.52, "La": 0.86, "Rh": -1.86}, "charges_of_unlike_sites_e": {"Sr1": 1.1, "Sr2": -0.05}, "mean_basin_volumes_Å3": {"Sr": 43.5, "La": 36.5, "Rh": 37.9}, "electrons_outside_the_atoms_per_formula_unit": 0.05}, "structure": {"cell": {"a": 4.215, "c": 31.728}, "sites": [["Sr", "3a", 0, 0, 0], ["Sr", "3a", 0, 0, 0.2162], ["La", "3a", 0, 0, 0.435], ["Rh", "3a", 0, 0, 0.7267]], "relaxed_in": "r²SCAN", "starting_structure": "a calculated one from the Alexandria database"}, "ground_state": {"method": "r²SCAN", "program": "our DFT code", "energy_above_hull_meV_per_atom": 89, "magnetic_order": "none"}, "notes_on_the_results": {"notes": ["The density has maxima away from the nuclei, whose 0.05 electrons per formula unit belong to no atom."]}, "run_times": {"this_property": ["Our DFT code, r²SCAN single point with Bader charges (4 atoms, 1,728 k-points): 47 s on 4 vCPUs (Intel Xeon)."]}}